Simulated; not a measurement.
{"formula": "Rb3Pb2NpS6", "space_group": "C2/m", "property": "effective masses", "method": {"name": "r²SCAN+rVV10 without spin–orbit coupling or phonons, as the bare bands' conductivity masses, averaged over each edge's carriers at 300 K", "program": "The DFT code and BoltzTraP2 26.3.1", "known_error": "We have no test on magnets or on bands as narrow as its electrons', whose masses depend strongly on the functional, and whose real carriers often hop as small polarons."}, "notes": ["A carrier's mass is the harmonic mean over directions.", "The distance to the next band is the least at one k-point, among the states within 0.1 eV of the edge.", "The masses are averaged over magnetic domains.", "The moments are held in their order, which a real crystal may have lost at 300 K. Another order, even of nearly the same energy, can halve or double a heavy mass.", "In reality an actinide's 5f bands are much changed by spin–orbit coupling and by correlation, which are left out, so the figures for any edge that is made of them are only a rough guide.", "The remaining notes are on the crystal's structure and ground state.", "A partly filled 5f shell has several states in r²SCAN, and a calculation can end in one that is up to 0.1 eV per atom above the lowest, with another gap and another ranking of the magnetic orders.", "The ground state's moments on neptunium are the spins alone, without the orbital moments that spin–orbit coupling brings. The real moments on neptunium, and their order, may be quite different, or they may vanish.", "r²SCAN puts the filled 5f levels of neptunium too high and the empty ones too low, so the real gap may be much wider than r²SCAN's.", "With spin–orbit coupling a gap in r²SCAN+rVV10 is usually too narrow, so it needn't be nearer the real one than the gap without.", "r²SCAN+rVV10 can choose the wrong magnetic order, or give one to a crystal that really has none."], "caution": "Some of these results are doubtful; see the notes after them.", "structure": {"cell": {"a": 7.336, "b": 12.614, "c": 7.839, "beta": 107.78}, "sites": [["Rb", "2a", 0, 0, 0], ["Rb", "4g", 0, 0.3226, 0], ["Pb", "4h", 0, 0.1667, 0.5], ["Np", "2d", 0, 0.5, 0.5], ["S", "4i", 0.2681, 0, 0.6996], ["S", "8j", 0.2171, 0.3497, 0.6978]], "relaxed_in": "r²SCAN+rVV10", "starting_structure": "a calculated one from the Alexandria database"}, "values": {"electron_mass_mₑ": 13, "electron_masses_by_direction_mₑ": {"at 2° from a": 8.1, "at 2° from the normal to the ab plane": 16, "along b": 20}, "electron_density_of_states_mass_mₑ": 9.6, "effective_density_of_conduction_states_at_300_K_per_cm3": 7.5e+20, "distance_to_the_next_conduction_band_of_its_spin_eV": 0.0, "hole_mass_mₑ": 2.4, "hole_masses_by_direction_mₑ": {"along b": 1.2, "at 6° from a": 2.9, "at 6° from the normal to the ab plane": 22}, "hole_density_of_states_mass_mₑ": 3.1, "effective_density_of_valence_states_at_300_K_per_cm3": 1.4e+20, "distance_to_the_next_valence_band_of_its_spin_eV": 0.14}, "ground_state": {"method": "r²SCAN+rVV10", "program": "dft", "energy_above_hull_meV_per_atom": 0, "magnetic_order": "antiferromagnetic"}, "notes_on_the_results": {"notes": ["HSE06 puts a band edge in another valley, so the masses may differ from these.", "The gap of these bands, 0.80 eV, is well under HSE06's, 1.43, so their edges may be other states than the real ones, or have other shapes.", "The magnetic cell is twice as large as the crystal's primitive cell. That folds the bands, so the next band can be the same one, brought from another wavevector."]}, "run_times": {"this_property": ["r²SCAN+rVV10 single point with band energies, 5 runs (24 atoms, 72 k-points, spin-polarised): from 4.0 min (bands at 46 k-points) to 16 min (bands at 265 k-points) on 16 vCPUs, summing to 44 min.", "BoltzTraP2, band interpolation and Boltzmann transport (24 atoms, 14 bands, 565 irreducible k-points): 6 s on 4 vCPUs (AMD EPYC).", "Together these used 12 vCPU-hours."]}}